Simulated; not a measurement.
{"formula": "MnIn3O6", "space_group": "R-3", "property": "refractive index and optical absorption", "method": {"name": "r²SCAN+U by independent particles, moved to HSE06's gap, without excitons, local fields, phonons or spin–orbit coupling", "program": "dft", "known_error": "We have no test on magnets, and in our tests on 54 other crystals with direct gaps over 1.2 eV, it missed the refractive index measured below the gap by 3% on average."}, "notes": ["Spin–orbit coupling, which is left out, may change the gap and this spectrum.", "HSE06 can hold up moments and open a false gap in a compound that is really a metal, as many with one d electron or a mixed valence are.", "The onsets share the error of HSE06's gap. In our tests on 44 magnetic insulators of 3d metals, HSE06 missed the measured gap, mostly an edge of absorption, by 0.7 eV on average, and was usually too wide.", "Coordinates of k are in the reciprocal axes of the conventional cell.", "The remaining notes are on the crystal's structure and ground state.", "In our tests on oxides of divalent Mn or Ni, the gap in r²SCAN with a U was mostly too narrow, by up to 1.8 eV.", "r²SCAN+U can choose the wrong magnetic order, or give one to a crystal that really has none."], "caution": "Some of these results are doubtful; see the notes after them.", "structure": {"cell": {"a": 9.092, "c": 10.446}, "sites": [["Mn", "3a", 0, 0, 0], ["Mn", "3b", 0, 0, 0.5], ["In", "18f", 0.0428, 0.268, 0.2053], ["O", "18f", 0.0232, 0.221, 0.4025], ["O", "18f", 0.0311, 0.1801, 0.886]], "relaxed_in": "r²SCAN+U (U = 1.7 eV on Mn)", "starting_structure": "a calculated one from the Alexandria database"}, "values": {"refractive_index_at_long_wavelengths": 2.26, "electronic_permittivity": 5.1, "refractive_index_at_589_nm": 1.82, "refractive_index_at_589_nm_by_polarisation": {"across c": 1.67, "along c": 2.09}, "birefringence_at_long_wavelengths": 0.082, "birefringence_at_589_nm": 0.413, "abbe_number": null, "onset_of_direct_absorption_at_1_per_μm_eV": 1.49, "onset_above_band_gap_eV": 0.23, "onset_of_direct_absorption_at_10_per_μm_eV": 1.57, "direct_absorption_at_589_nm_per_μm": 0.2, "efficiency_of_an_ideal_solar_cell_0.5_μm_thick_by_direct_absorption_percent": 17.3}, "ground_state": {"method": "r²SCAN+U", "program": "dft", "energy_above_hull_meV_per_atom": 48, "magnetic_order": "ferromagnetic"}, "notes_on_the_results": {"notes": ["Every transition is moved up by 0.81 eV, which makes the least direct gap 1.49 eV, as in HSE06. The band gap in HSE06 is 1.27 eV, and without phonons nothing is absorbed between the two.", "The transition across r²SCAN+U's least direct gap, at the zone-boundary point k = (0.5, 0, 0.5), is weak: its Kane energy 2|p|²/m is 0.07 eV, as a mean over polarisations (0.09 across c and 0.03 along c). The first transition at that point whose mean Kane energy is 1 eV or more lies 2.82 eV higher. But absorption is strong just above that gap, so the transition across the least direct gap doesn't describe the edge.", "The polarisations' onsets lie close together: their spread, from where one reaches 1 per μm to where all do, is 0.04 eV.", "Up to 8 eV, the mean ε₂, smoothed, has peaks of 4.6 at 1.7 eV, 3.7 at 4.5 eV and 3.6 at 6.1 eV.", "Light of 589 nm lies above the direct gap, so the index there is the real part of a complex one, which we haven't tested and which can change fast with the wavelength. The mean index rises by 0.7277 from 656 to 486 nm, for an Abbe number of 1.1, which doesn't count, since the crystal absorbs at or near those wavelengths.", "Sunlight (AM1.5G) offers 36.9 mA/cm² above the band gap of 1.27 eV, of which a film 500 nm thick on a mirror, with no reflection at its front, absorbs 19.7 by direct transitions. With only the radiative loss of a perfect absorber with that gap, a film's efficiency would be 17.3%. That is as uncertain as the absorption near the edge.", "The shift exceeds the gap that it corrects, so the strength of the absorption near the edge is uncertain. Where that absorption is strong, the index is uncertain too, even at long wavelengths. In a magnet one shift for all transitions is crude, and those within an ion's own shell, which colour many such crystals, are missing."]}, "run_times": {"this_property": ["HSE06 single point (20 atoms, 32 k-points, spin-polarised): 29 s on 16 vCPUs (AMD EPYC).", "r²SCAN+U single point with independent-particle optics, 2 runs (20 atoms, 160 k-points, spin-polarised): 23 s (1 k-point for the optics, 36 empty bands) and 14 min (66 empty bands) on 16 vCPUs (AMD EPYC).", "Together these used 3.8 vCPU-hours."]}}